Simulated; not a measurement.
{"formula": "MgAg12Al6", "space_group": "R-3", "property": "Bader charges", "method": {"name": "r²SCAN, with Bader's analysis of the density", "program": "our DFT code", "known_error": "In our tests on over 100 crystals, our DFT code's and VASP's mean charges of an element differed by 0.01 e in the median, and by about 0.3 e at most, in perchlorates, where our DFT code's match a calculation with all the electrons."}, "notes": ["Sites are numbered by element in the order of the structure's list, and are given only where an element's atoms differ by 0.05 e or more.", "A Bader charge is not an oxidation state: in a salt it's usually smaller, and in an alloy it also counts how the atoms share the space.", "Our own script averages the atoms' charges, and gives any maximum of the density on a bond between two like atoms of a non-metal or metalloid to those atoms.", "Electrons between the atoms, as in an electride, count as an atom's unless the density has a maximum there."], "structure": {"cell": {"a": 12.454, "c": 7.033}, "sites": [["Mg", "3a", 0, 0, 0], ["Ag", "18f", 0.0102, 0.1394, 0.6638], ["Ag", "18f", 0.0649, 0.5641, 0.672], ["Al", "18f", 0.0318, 0.2761, 0.3242]], "relaxed_in": "r²SCAN", "starting_structure": "a calculated one from the Alexandria database"}, "values": {"mean_charges_e": {"Mg": 1.58, "Ag": -0.57, "Al": 0.87}, "charges_of_unlike_sites_e": {"Ag1": -0.51, "Ag2": -0.63}, "mean_basin_volumes_Å3": {"Mg": 6.1, "Ag": 19.6, "Al": 12.3}}, "ground_state": {"method": "r²SCAN", "program": "our DFT code", "energy_above_hull_meV_per_atom": 25, "magnetic_order": "none"}, "run_times": {"this_property": ["Our DFT code, r²SCAN single point with Bader charges (19 atoms, 7×7×7 k-mesh): 23 s on 16 vCPUs (Intel Xeon)."]}}